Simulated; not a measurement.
{"step": "Hf(N(CH3)2)3N* + H* → Hf(N(CH3)2)2N* + HN(CH3)2*", "face": "HfN(100)", "about": "Part of a network of reactions for the thermal atomic layer deposition of HfN on itself. The slab was cut from the crystal at rev-vdW-DF2's lattice (a = 4.529 Å), and is 6.9 Å thick, with its lowest 50% of atoms held and Hf and N outermost. In rev-vdW-DF2 it had the lowest surface energy of 6 endings with the film's own formula, of 6 low-index faces that aren't polar, each in its smallest cell. In rev-vdW-DF2's tests of this slab with Cl, CO and an adatom, a finer k-mesh than the energies' moved an energy of adsorption by up to 0.02 eV (1.1%), a wider cell (where the site was the same) by 0.01 eV (0.6%), and more held layers by 0.07 eV (3.0%), where the percentages are of those energies' mean size. Its low work function can bring the program's warning of density in the vacuum, but 7.5 Å more vacuum moved the energies of NH₃, NH₂ and Br by at most 0.001 eV (0.1% of their binding). Vibrations are taken on a rigid slab, so by the reduced mass the stretch of a bond to one of its N, other than H's, can be a quarter or more too low.", "method": "Plane-wave PAW DFT in our DFT code. rev-vdW-DF2 made the structures and vibrations, from starts that learned potentials proposed, and r²SCAN+rVV10, optB88-vdW and RPBE are single points on those structures. optB88-vdW is close kin to rev-vdW-DF2, so their agreement shows little, and RPBE has no dispersion, so it binds large fragments too weakly. A star marks what is adsorbed. Each fragment is alone in its cell on a clean face, where a film that grows is crowded and rough. Energies are electronic, with no zero-point energy unless they say so. The slab is Hf60N60, with its lowest 60 atoms held, in a cell of 1.54 nm² by 27.5 Å, with a dipole correction. Its k-mesh is 2×2 shifted for structures and 3×3 shifted for energies, which are extrapolated from a Gaussian smearing of 0.2 eV. Each energy had a search for lower electronic states. rev-vdW-DF2's also tested for a magnet, and the other methods have spin only where it found one. Wavenumbers are with the slab held still, so by the reduced mass the stretch of a bond to one of its atoms is too low, by up to about half where that atom is much the lighter. Reactants and products are each at their lowest found, and apart, from runs that aren't among those timed here. Atoms count as bonded within 1.22 times the sum of their covalent radii plus 0.1 Å, and hollows of different stacking aren't told apart.", "search": "The learned potential PET-MAD began 18 scans and 40 guesses with the bonds half made, and refined the lowest, which it also tried at 24 other places. Another learned potential climbed from 32 copies of the lowest tops. DFT tried 2 of the lowest paths, and a lower one may exist. Moves between sites and conformers are taken to be faster than the step. One calculator jumped between all these structures, which is the likely cause of any warning on its trajectory's energy.", "known_errors": ["Against 15 barriers of small molecules on Ru, Rh, Ir and NiAl, derived from measurements (three are those of functionals that match molecular beams, one of them RPBE), the mean absolute error was 0.41 eV (46% of the mean size) in rev-vdW-DF2, 0.50 (55%) in r²SCAN+rVV10, 0.35 (39%) in optB88-vdW and 0.16 (18%) in RPBE. On average rev-vdW-DF2 put the 7 from the gas 0.56 eV (77%) too low, the 5 splittings on the surface 0.29 eV (31%) too low and the 3 recombinations 0.28 eV (22%) too high. In rev-vdW-DF2, 29 differences between them of over 0.2 eV (0.87 on average) were 58% off, and 86% had the right sign. So rev-vdW-DF2 missed our pass mark (0.2 eV and 25%, with differences under 50% off and 85% right in sign). RPBE met it. Trends between faces are barely tested. No measured case had a halogen, a precursor or a large ligand, or was on Mo or a silicide.", "In all 26 whole reactions that were checked against tabulated enthalpies (of metal halides, carbonyls and RuO₄), all four methods put the way from the gaseous precursor to the film too far uphill, by a mean 1.6 to 1.9 eV a molecule (47% to 57% of the mean size). Their spread doesn't show this error, and how it's shared among the steps is unknown.", "A random 162 steps were searched again on PET-MAD alone, about three times as hard and from another seed. In rev-vdW-DF2 its top was over 0.1 eV lower (about 14% of a typical barrier) in 24, and that much higher in 11. Only 10 of the lower ones were converged saddles that lead to the products, and those were at most 0.5 eV lower.", "As a test of the program alone, VASP made r²SCAN+rVV10 single points on the same structures for 1099 steps of smaller fragments without spin. Its barriers differed from our DFT code's by a mean 0.004 eV (0.6% of their mean size), and by at most 0.03."], "outcome": "The top is a saddle that was converged on DFT's forces, with a negative curvature along its mode. DFT relaxations from its two sides gave the structures before and after it. Those could stop at 0.05 eV/Å, so either may be a shelf and no true minimum.", "top_above_the_reactants_eV": {"rev-vdW-DF2": 2.12, "r²SCAN+rVV10": 2.45, "optB88-vdW": 2.33, "RPBE": 2.28, "range": "0.33 eV, 14% of their mean size (0.33 eV without RPBE)"}, "reaction_energy_eV": {"rev-vdW-DF2": 0.64, "r²SCAN+rVV10": 0.92, "optB88-vdW": 0.79, "RPBE": 1.03, "range": "0.39 eV, 46% of their mean size (0.28 eV without RPBE)", "signs": "agree"}, "rates": {"about": "By transition-state theory, at kT/h over the highest in free energy of the top and the two sides, with no tunnelling, diffusion or count of equivalent paths. Where two fragments meet, a constant is per site, and is to be multiplied by both coverages. The adsorbate's atoms vibrate harmonically on a rigid slab, with imaginary modes and those under 50 cm⁻¹ raised to that, which understates the entropy of what is loosely bound.", "°C": [200, 300, 400], "forward": {"rev-vdW-DF2_zero_point_change_to_the_top_eV": 0.03, "rev-vdW-DF2_prefactor_over_the_top_at_300_°C_per_s": "5.8e+12", "log10_rate_constant_per_s": {"rev-vdW-DF2": [-10.2, -6.1, -3.3], "r²SCAN+rVV10": [-13.7, -9.0, -5.8], "optB88-vdW": [-12.4, -8.0, -4.9], "RPBE": [-11.8, -7.5, -4.5], "range": [3.5, 2.9, 2.5], "range_without_RPBE": [3.5, 2.9, 2.5]}}, "backward": {"rev-vdW-DF2_zero_point_change_to_the_top_eV": -0.18, "rev-vdW-DF2_prefactor_over_the_top_at_300_°C_per_s": "1.2e+13", "log10_rate_constant_per_s": {"rev-vdW-DF2": [-0.9, 1.6, 3.4], "r²SCAN+rVV10": [-1.4, 1.2, 3.0], "optB88-vdW": [-1.4, 1.2, 3.0], "RPBE": [1.7, 3.7, 5.2], "range": [3.1, 2.5, 2.2], "range_without_RPBE": [0.5, 0.4, 0.4]}}}, "in_rev-vdW-DF2": {"apart": {"Hf(N(CH3)2)3N*": "Hf to 4 Hf and 1 N; N to 1 Hf (×3)", "H*": "H to 1 Hf", "Hf(N(CH3)2)2N*": "Hf to 4 Hf and 1 N; N to 1 Hf (×3)", "HN(CH3)2*": "N to 1 Hf"}, "along_the_path": {"before": {"eV_against_the_top_on_the_structures_mesh": -0.57, "parting_Hf1–N24_Å": 2.33, "forming_N24–H30_Å": 2.52, "bonded": "Hf to 4 Hf and 1 N; N to 1 Hf (×3); H to 1 N"}, "top": {"eV_against_the_top_on_the_structures_mesh": 0.0, "parting_Hf1–N24_Å": 2.8, "forming_N24–H30_Å": 1.41, "bonded": "Hf to 4 Hf and 1 N; N to 1 Hf (×3); H to 1 Hf and 1 N"}, "after": {"eV_against_the_top_on_the_structures_mesh": -0.68, "parting_Hf1–N24_Å": 3.43, "forming_N24–H30_Å": 1.03, "bonded": "Hf to 4 Hf and 1 N; N to 1 Hf (×3)"}}, "at_the_top": {"bonds_to_the_slab_Å": {"Hf1–N(s)": [2.32], "Hf1–Hf(s)": [3.07, 3.28, 3.31, 3.47], "N15–Hf(s)": [2.29], "N24–Hf(s)": [2.33], "N29–Hf(s)": [1.99], "H30–N(s)": [1.3], "H30–Hf(s)": [2.08]}, "own_bonds_Å": {"Hf1–N6": 2.08, "C2–N6": 1.45, "N6–C7": 1.45, "Hf1–N15": 2.25, "C11–N15": 1.48, "N15–C16": 1.47, "Hf1–N24": 2.8, "C20–N24": 1.47, "N24–C25": 1.47, "Hf1–N29": 1.91}, "bader_charge_e": -0.91, "bader_charges_e": {"Hf1": 2.02, "C2": 0.34, "N6": -1.17, "C7": 0.34, "C11": 0.29, "N15": -1.21, "C16": 0.31, "C20": 0.28, "N24": -1.17, "C25": 0.29, "N29": -1.42}, "work_function_eV": {"clean": 2.87, "with_it": 3.14}, "d_band_centre_of_the_bonded_atoms_when_clean_eV": 1.44, "largest_move_of_a_slab_atom_Å": 0.36, "wavenumbers_cm-1": "1308i 57 64 73 91 93 99 106 120 141 154 164 171 181 182 196 219 234 242 253 256 265 269 269 278 296 320 383 428 475 483 501 603 717 899 902 948 1017 1023 1047 1055 1066 1068 1095 1100 1111 1115 1119 1142 1197 1200 1228 1237 1368 1369 1387 1394 1398 1407 1410 1415 1416 1426 1430 1432 1434 1438 1444 1446 1450 1461 1553 2773 2806 2812 2817 2818 2825 2842 2852 2902 2909 2929 2950 2953 2979 2992 3000 3003 3027", "structure_Å": "Hf1 0.00 0.00 2.36; C2 1.15 1.49 4.84; H3 1.44 2.14 4.00; H4 2.08 1.23 5.39; H5 0.53 2.09 5.54; N6 0.45 0.31 4.37; C7 0.07 -0.55 5.47; H8 -0.47 -1.43 5.10; H9 0.96 -0.91 6.04; H10 -0.58 -0.02 6.20; C11 -3.03 0.66 2.92; H12 -3.17 -0.35 2.52; H13 -3.94 1.28 2.74; H14 -2.89 0.59 4.01; N15 -1.85 1.29 2.28; C16 -1.65 2.60 2.92; H17 -2.50 3.29 2.69; H18 -0.72 3.07 2.57; H19 -1.60 2.50 4.02; C20 2.14 -2.57 2.92; H21 1.78 -2.33 3.94; H22 1.35 -3.13 2.41; H23 3.05 -3.20 3.04; N24 2.45 -1.34 2.17; C25 3.40 -0.51 2.93; H26 3.50 0.48 2.46; H27 3.04 -0.36 3.96; H28 4.40 -1.00 2.99; N29 -0.93 -1.66 2.18; H30 3.33 -1.88 1.21; Hf(s) -1.92 1.31 0.00; Hf(s) -1.15 -1.88 0.22; Hf(s) 1.95 -1.01 -0.09; Hf(s) 1.24 2.12 -0.09; N(s) 0.03 0.12 0.03; N(s) 3.94 -2.23 0.11"}}, "notes": ["Whatever has over nine atoms other than H is in a wider cell than the rest. Each energy is taken against its own cell's clean slab."], "run_times": ["a search for a fragment's poses with the learned potential PET-MAD (149 atoms): 860 s on 16 vCPUs (Intel Xeon).", "a search for a step's saddles with the learned potential PET-MAD (150 atoms): 4,723 s on 16 vCPUs (AMD EPYC).", "rev-vdW-DF2 search for a saddle and its ends in our DFT code, with the learned potential PET-MAD choosing the steps, 2 runs (150 atoms): 1,937 to 3,102 s each on 16 vCPUs (AMD EPYC).", "rev-vdW-DF2 relaxation of a slab in our DFT code (120 atoms): 125 s on 16 vCPUs (AMD EPYC).", "a run of our DFT code that needed more memory (120 atoms): 345 s on 16 vCPUs (AMD EPYC).", "rev-vdW-DF2 single point on a slab in our DFT code, with a search for lower electronic states, 2 runs (120 to 150 atoms): 1,102 to 2,603 s each on 32 vCPUs (Intel Xeon).", "r²SCAN+rVV10 single point on a slab in our DFT code, with a search for lower electronic states, 2 runs (120 to 150 atoms): 737 to 994 s each on 16 vCPUs (AMD EPYC, Intel Xeon).", "optB88-vdW single point on a slab in our DFT code, with a search for lower electronic states, 2 runs (120 to 150 atoms): 229 to 323 s each on 16 vCPUs (AMD EPYC, Intel Xeon).", "RPBE single point on a slab in our DFT code, with a search for lower electronic states, 2 runs (120 to 150 atoms): 226 to 1,105 s each on 16 vCPUs (Intel Xeon).", "rev-vdW-DF2 single point on a slab in our DFT code, with a search for lower electronic states (120 atoms): 122 s on 16 vCPUs (AMD EPYC).", "searches for saddles and their ends with a learned potential, and not DFT (150 atoms): 25 s on one shared H100.", "rev-vdW-DF2 force constants of an adsorbate by finite differences in our DFT code, 5 runs (150 atoms): 3,431 to 14,103 s each on 16 vCPUs (AMD EPYC, Intel Xeon)."]}